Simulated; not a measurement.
{"formula": "Cs2Zr(IO3)6", "space_group": "R-3", "property": "lattice thermal conductivity", "of": {"temperature_K": 300}, "method": {"name": "the phonons' Boltzmann equation with three-phonon, four-phonon and isotope scattering, and wave-like tunnelling between branches, on forces from r²SCAN", "program": "The DFT code, phono3py 4.13 and FourPhonon 1.3, with our own scripts for the force constants", "known_error": "In our test of r²SCAN near 300 K on 44 crystals that are bonded in three dimensions, it lay typically 13% above single crystals' measured values and 50% above polycrystals', and one in ten was off by a factor of 2."}, "notes": ["The conductivity is a mean over directions, for the perfect lattice as it is at 0 K, whether or not that survives to this temperature.", "The force constants were fitted to the forces in 52 randomly displaced supercells, with Born charges found by perturbation theory with r²SCAN.", "The strongest bonds set the cubic forces' share, which says little of a loosely held atom.", "The carriers' medians are weighted by the heat that each mode carries, and that of the free path needn't be the product of the other two. These medians follow whichever modes still carry the heat, so more scattering can raise them.", "Branches are counted from the lowest at each wavevector.", "The phonons' mesh has 375 wavevectors, and a listed mode's share of the heat is that of all its equivalent wavevectors together. The modes nearest Γ also stand for the longer waves that the mesh misses, so their shares, and those of the lowest frequencies, depend on the mesh. The four-phonon rates are sampled at random, so the lifetime and share of a mode that is scattered mostly that way can be far off.", "Tunnelling between branches is in the conductivity, and is left out of the shares of the heat and of the medians.", "An element's sites are numbered in the order in which the structure lists them.", "Wavevectors q are in the reciprocal axes of the conventional cell.", "The values leave out spin–orbit coupling.", "The remaining notes are on the crystal's structure and ground state.", "The gap in r²SCAN is typically 20 to 30% too narrow, by our tests."], "structure": {"cell": {"a": 11.858, "c": 11.83}, "sites": [["Cs", "6c", 0, 0, 0.3377], ["Zr", "3a", 0, 0, 0], ["I", "18f", 0.0187, 0.398, 0.7788], ["O", "18f", 0.0371, 0.1537, 0.1076], ["O", "18f", 0.0362, 0.5793, 0.3574], ["O", "18f", 0.0601, 0.5416, 0.1297]], "relaxed_in": "r²SCAN", "starting_structure": "a measured one from the Crystallography Open Database"}, "values": {"conductivity_W_per_m_K": 1.0, "conductivity_by_axis_W_per_m_K": {"a": 0.99, "b": 0.99, "c": 1.1}, "isotopically_pure_conductivity_W_per_m_K": 1.0, "conductivity_in_100_nm_grains_W_per_m_K": 0.88, "conductivity_by_axis_within_one_100_nm_grain_W_per_m_K": {"a": 0.86, "b": 0.86, "c": 0.92}, "frequency_below_which_heat_is_carried_in_100_nm_grains_cm-1": {"50%": 35, "90%": 228}, "percent_of_heat_by_the_lowest_three_branches_in_100_nm_grains": 61, "lattice_thermal_diffusivity_mm2_per_s": 0.55, "isochoric_heat_capacity_MJ_per_m3_K": 1.84, "heat_carriers": {"median_free_path_nm": 14, "median_speed_km_per_s": 1.8, "median_lifetime_ps": 7.6, "percent_of_heat_capacity_that_carries_half_the_heat": 0.62}, "frequency_below_which_heat_is_carried_cm-1": {"50%": 28, "90%": 192}, "percent_of_heat_by_frequency_cm-1": {"0 to 50": 70, "50 to 100": 14, "100 to 150": 3, "150 to 200": 2, "200 to 250": 2, "250 to 300": 0, "300 to 350": 1, "350 to 400": 2, "over 400": 4}, "percent_of_heat_by_branch": {"1": 24, "2": 23, "3": 21, "4": 1, "5": 1, "6": 1, "7 to 81": 28}, "modes_that_carry_the_most_heat": [{"branch": 3, "at": "q = (1/5, 0, 0)", "equivalent_wavevectors": 6, "frequency_cm-1": 22, "speed_km_per_s": 3.2, "lifetime_ps": 17, "percent_of_heat": 6.7}, {"branch": 2, "at": "q = (1/5, 0, 0)", "equivalent_wavevectors": 6, "frequency_cm-1": 14, "speed_km_per_s": 2.3, "lifetime_ps": 24, "percent_of_heat": 4.8}, {"branch": 1, "at": "q = (1/5, 0, 0)", "equivalent_wavevectors": 6, "frequency_cm-1": 11, "speed_km_per_s": 1.9, "lifetime_ps": 34, "percent_of_heat": 4.4}, {"branch": 1, "at": "q = (1/5, 0, 1/5)", "equivalent_wavevectors": 6, "frequency_cm-1": 18, "speed_km_per_s": 2.3, "lifetime_ps": 19, "percent_of_heat": 3.0}, {"branch": 3, "at": "q = (0, 1/5, 1/5)", "equivalent_wavevectors": 6, "frequency_cm-1": 28, "speed_km_per_s": 3.1, "lifetime_ps": 9.7, "percent_of_heat": 2.9}, {"branch": 3, "at": "q = (1/5, 0, 1/5)", "equivalent_wavevectors": 6, "frequency_cm-1": 25, "speed_km_per_s": 3.0, "lifetime_ps": 10, "percent_of_heat": 2.7}, {"branch": 2, "at": "q = (0, 1/5, 1/5)", "equivalent_wavevectors": 6, "frequency_cm-1": 18, "speed_km_per_s": 2.1, "lifetime_ps": 20, "percent_of_heat": 2.6}, {"branch": 2, "at": "q = (1/5, 0, 1/5)", "equivalent_wavevectors": 6, "frequency_cm-1": 19, "speed_km_per_s": 2.2, "lifetime_ps": 18, "percent_of_heat": 2.6}], "heat_capacity_weighted_anharmonic_linewidth_percent_of_frequency": 3.8, "cubic_forces_at_classical_thermal_displacements_percent_of_harmonic": 16, "four_phonon_percent_of_heat_carrying_phonons_scattering": 18, "tunnelling_percent_of_conductivity": 32}, "ground_state": {"method": "r²SCAN", "program": "dft", "energy_above_hull_meV_per_atom": 0, "magnetic_order": "none"}, "notes_on_the_results": {"notes": ["The conductivity would be 17% higher without four-phonon scattering, and unchanged in the relaxation-time approximation.", "Our own correction for the longest sound waves, which phono3py's mesh samples poorly, gives 10% of the conductivity.", "The grains' walls are taken to scatter every phonon. The conductivity in grains includes 0.32 W/(m K) of tunnelling, which was calculated again with the walls' scattering added to the modes' widths. The values by axis within one grain include tunnelling.", "Tunnelling isn't calculated again for the mean values without four-phonon scattering and with one isotope of each element, but is held at 0.32 W/(m K).", "By the fitted force constants, the lowest optical mode at Γ is 51 cm⁻¹, moving the atoms mostly perpendicular to c, with 77% of its kinetic energy on Cs and 15% on I; and the lowest mode of the waves that double the cell, at q = (1/2, 0, 1/2), is 35 cm⁻¹, with 51% of its kinetic energy on I, 38% on O (16% on O3 and 11% on O1) and 11% on Cs. Under 40 cm⁻¹ the fit can be off by tens of cm⁻¹, and can hide a weak instability. A mode can be low because its atoms are heavy, so these shares needn't show which atom is held most loosely.", "A separate calculation of its harmonic spectrum, by frozen waves, found no imaginary mode at its own wavevectors."]}, "run_times": {"this_property": ["Drawing of randomly displaced supercells: 2 s on 4 vCPUs (AMD EPYC).", "r²SCAN single point, 50 runs: from 10 s (81 atoms, 4 k-points) to 37 s (135 atoms, 4 k-points) on 16 vCPUs (AMD EPYC), summing to 15 min.", "r²SCAN single point, 6 runs: from 19 s (81 atoms, 2 k-points) to 23 s (108 atoms, 1 k-point) on 4 vCPUs (AMD EPYC), summing to 2.2 min.", "r²SCAN DFPT permittivity and Born charges with their ground state (27 atoms, 3×3×3 k-mesh, further k-points of its own for the field's response): 18 s on 16 vCPUs (AMD EPYC).", "phono3py and FourPhonon, phonon Boltzmann transport with three-phonon scattering and randomly sampled four-phonon processes, after a fit of force constants to given forces (27 atoms, 375 three-phonon q-points): 6.8 min on 16 vCPUs (AMD EPYC).", "Together these used 6.0 vCPU-hours."]}}